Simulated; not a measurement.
{"formula": "NaBaFe2F9", "space_group": "P2_1/c", "property": "relaxed structure and formation energy", "method": {"name": "r²SCAN+U (U = 2.5 eV on Fe)", "program": "dft", "known_error": "On oxides and halides with a U in our tests, it missed measured formation enthalpies by 0.03 eV per atom and volumes by 1% on average. Its competing phases and elements may have used any of our builds. Put on one zero, their energies agreed within 0.13 meV per atom in nine of ten, but about one magnetic run in fifty ended in another state."}, "notes": ["A learned potential took the relaxation's first steps, and DFT finished it. No distortion of lower symmetry was looked for, except any that an order of spins or orbitals brings, so the crystal may be unstable against one.", "The hull is built from a list of measured and predicted phases of these elements, in the same method. Most of those were relaxed by a learned potential and then loosely by DFT, which in a few left the potential's cell as it was.", "The energies of the metals with a U, and of O₂, F₂ and Cl₂, each have a shift that is fitted to measured formation enthalpies.", "In our tests on fluorides of Cr and Co, the method favoured the metal's higher valence by about 0.2 eV per metal atom, which bears on the energy above the hull.", "A label such as Fe1 counts that element's sites, in the structure's order.", "The formation energy is relative to bcc Na, bcc Ba, Fe's fitted energy and F₂'s fitted energy.", "Our list of phases has no other structure of this formula, so none was compared.", "In our tests on five chlorides and bromides, the gap in r²SCAN with a U was up to 1.5 eV too narrow. We have tested no fluoride, whose gap may be several eV too narrow.", "r²SCAN+U can choose the wrong magnetic order, or give one to a crystal that really has none."], "structure": {"cell": {"a": 5.458, "b": 17.478, "c": 8.951, "beta": 125.17}, "sites": [["Na", "4e", 0.0302, 0.0383, 0.2946], ["Ba", "4e", 0.1559, 0.7138, 0.9358], ["Fe", "4e", 0.3132, 0.1236, 0.0915], ["Fe", "4e", 0.49, 0.5811, 0.7329], ["F", "4e", 0.0867, 0.5764, 0.4984], ["F", "4e", 0.1123, 0.0825, 0.5525], ["F", "4e", 0.1147, 0.208, 0.9322], ["F", "4e", 0.2859, 0.1644, 0.2783], ["F", "4e", 0.2988, 0.6652, 0.2988], ["F", "4e", 0.3249, 0.0683, 0.9042], ["F", "4e", 0.3118, 0.5792, 0.8609], ["F", "4e", 0.4915, 0.1889, 0.7805], ["F", "4e", 0.4979, 0.0314, 0.2414]], "relaxed_in": "r²SCAN+U (U = 2.5 eV on Fe)", "before_relaxation": {"source": "a measured one from the Crystallography Open Database", "space_group": "P2_1/c", "cell": {"a": 5.484, "b": 17.527, "c": 9.065, "beta": 125.71}, "sites": [["Na", "4e", 0.0612, 0.0408, 0.3102], ["Ba", "4e", 0.1581, 0.7149, 0.9321], ["Fe", "4e", 0.3158, 0.1238, 0.092], ["Fe", "4e", 0.4927, 0.5815, 0.7298], ["F", "4e", 0.0849, 0.5777, 0.5022], ["F", "4e", 0.108, 0.0824, 0.561], ["F", "4e", 0.1183, 0.2088, 0.9352], ["F", "4e", 0.2887, 0.1643, 0.2754], ["F", "4e", 0.2983, 0.664, 0.296], ["F", "4e", 0.3267, 0.0697, 0.9063], ["F", "4e", 0.3358, 0.5819, 0.8661], ["F", "4e", 0.4915, 0.1885, 0.7843], ["F", "4e", 0.4927, 0.0307, 0.2376]]}}, "values": {"formation_energy_eV_per_atom": -3.103, "energy_above_hull_meV_per_atom": 0, "band_gap_eV": 3.92, "gap_is_direct": true, "least_direct_gap_eV": 3.92, "density_g_per_cm3": 4.22, "volume_Å3_per_atom": 13.42, "magnetic_order": "antiferromagnetic", "kind_of_order_is_decided_in_this_method": true, "net_moment_μB_per_formula_unit": 0.0, "dimensions_of_bonding": 3, "is_polar": false, "nearest_neighbours_Å": {"Fe–F": 1.88, "Na–F": 2.22, "Ba–F": 2.71}, "neighbours": {"Na": "9 F at 2.22 to 2.86 Å [1 more F at 3.19 Å]", "Ba": "10 F at 2.71 to 2.99 Å [1 more F at 3.45 Å]", "Fe1 and Fe2": "6 F at 1.88 to 2.02 Å [FeF₆ octahedron, angles 84 to 97°]", "F1 and F6": "2 Fe at 1.97 to 2.02 Å (134 to 138° apart) and 1 Na at 2.41 to 2.53 Å", "F2": "1 Fe at 1.90 Å, 2 Na at 2.22 and 2.86 Å and 1 Ba at 2.76 Å", "F3 and F8": "1 Fe at 1.89 to 1.90 Å and 2 Ba at 2.72 to 2.92 Å", "F4 and F5": "1 Fe at 1.89 to 1.90 Å, 1 Na at 2.66 to 2.67 Å and 2 Ba at 2.76 to 2.99 Å", "F7": "1 Fe at 1.88 Å, 1 Na at 2.43 Å and 1 Ba at 2.71 Å", "F9": "2 Fe at 1.96 and 1.97 Å (143° apart) and 2 Na at 2.66 and 2.86 Å"}, "shortest_distances_of_other_pairs_Å": {"Na–Fe": 3.34, "Fe–Fe": 3.68, "Ba–Fe": 3.74}, "lowest_mixture_of_other_formulas": [{"formula": "BaFeF5", "space_group": "P2_1/c", "share_of_atoms": 0.538, "formation_energy_eV_per_atom": -3.359, "structure_is_from": "the Materials Project"}, {"formula": "NaFeF4", "space_group": "P2_1/c", "share_of_atoms": 0.462, "formation_energy_eV_per_atom": -2.79}], "energy_above_that_mixture_meV_per_atom": -7}, "measured": ["Measured at an unlisted temperature: a = 5.484 Å, b = 17.527 Å, c = 9.065 Å and β = 125.71° (Ferey et al., Journal of Solid State Chemistry, 1985; COD 1000205). The relaxed volume is 1.3% smaller. In the measured cell, the relaxed fractional coordinates put every atom within 0.16 Å of its measured place.", "Measured: volume 13.61 Å³/atom (diffraction).", "Measured: volume 13.41 Å³/atom (diffraction)."], "notes_on_the_results": {"notes": ["Through its 9 F, Na shares faces with 2 Fe, edges with 1 Na, 3 Ba and 2 Fe, and corners with 2 Na, 1 Ba and 3 Fe. Through its 10 F, Ba shares edges with 3 Na, 4 Ba and 3 Fe, and corners with 1 Na and 4 Fe. Through its 6 F, Fe1 shares a face with 1 Na, edges with 1 Na and 2 Ba, and corners with 1 Na, 2 Ba and 3 Fe (Fe–F–Fe 134 to 143°). Through its 6 F, Fe2 shares a face with 1 Na, edges with 1 Na and 1 Ba, and corners with 2 Na, 2 Ba and 3 Fe (Fe–F–Fe 134 to 143°).", "The relaxed crystal is itself among the listed phases, one from the Materials Project, and the Materials Project or the COD lists a sample in its space group.", "Occupations of the d shells' natural orbitals, out of 1 for each spin, with U = 2.5 eV on Fe: Fe1, majority 0.99 × 5 and minority 0.21, 0.20, 0.08 × 3; Fe2, majority 0.99 × 5 and minority 0.21 × 2, 0.08 × 3.", "The band gap is direct, at the zone-boundary point k = (0, 0.5, 0.5). The conduction bands are as low at the zone-boundary point k = (0, 0.5, 0), to within 0.01 eV. Here k is in the reciprocal axes of the conventional cell."]}, "run_times": {"relaxation_and_ground_state": ["The learned potential PET-OMat, first guess at the structure, which DFT may not use (52 atoms): 19 s on 4 vCPUs (AMD EPYC).", "r²SCAN+U single point, 58 runs: from 12 s (52 atoms, 16 k-points, light settings) to 74 s (52 atoms, 72 k-points, spin-polarised) on 16 vCPUs, summing to 26 min.", "r²SCAN+U relaxation, 3 runs (52 atoms, spin-polarised): from 36 s (16 k-points, 6 steps) to 44 s (12 k-points, 7 steps) on 16 vCPUs (AMD EPYC), summing to 2.0 min.", "r²SCAN+U single point with band energies, 2 runs (52 atoms, 72 k-points, spin-polarised): 2.0 min (bands at 34 k-points) and 2.1 min (bands at 58 k-points) on 16 vCPUs (AMD EPYC).", "Together these used 8.6 vCPU-hours."]}}